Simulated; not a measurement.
{"formula": "ZrTi5Sn3", "space_group": "P6_3/mcm", "property": "electric field gradients and quadrupole couplings", "method": {"name": "r²SCAN", "program": "dft", "known_error": "In our tests on 74 crystals, none a known magnet or with a U, 83 quadrupole couplings lay typically 10% from the measured ones, but small ones can be far off, and in four salts with nearly degenerate d orbitals Fe's Mössbauer splittings were mostly 1.6 to 3 times too large."}, "notes": ["The gradients are for atoms at rest. Vzz is the tensor's principal value of largest size. A coupling is the size of eQVzz/h, for the isotope's tabulated quadrupole moment Q (Stone, IAEA, INDC(NDS)-0833, 2021). A site's number counts its element's sites in the structure's order.", "Spin–orbit coupling is left out, which can move the gradients at and beside Sn. In our tests it moved some heavy elements' by next to nothing, and Bi's in Bi₂Se₃ by over half.", "The remaining notes are on the crystal's structure and ground state.", "r²SCAN can give a metal moments that are too large, or that the real one lacks, and can choose the wrong order."], "caution": "Some of these results are doubtful; see the notes after them.", "structure": {"cell": {"a": 8.298, "c": 5.711}, "sites": [["Zr", "2b", 0, 0, 0], ["Ti", "4d", "1/3", "2/3", 0], ["Ti", "6g", 0.3349, 0, 0.25], ["Sn", "6g", 0.663, 0, 0.25]], "relaxed_in": "r²SCAN", "starting_structure": "a calculated one from the Alexandria database"}, "values": {"sites": {"Zr": {"Vzz_1e21_V_per_m2": 4.83, "asymmetry": 0.0, "isotope": "91Zr", "quadrupole_coupling_size_MHz": 20.5, "highest_NQR_line_MHz": 6.16}, "Ti1": {"Vzz_1e21_V_per_m2": -1.13, "asymmetry": 0.0, "Vzz_axis": "along c (towards a neighbouring Ti)", "isotope": "49Ti", "quadrupole_coupling_size_MHz": 6.73, "highest_NQR_line_MHz": 1.44}, "Ti2": {"Vzz_1e21_V_per_m2": 4.59, "asymmetry": 0.22, "Vzz_axis": "along c (towards a neighbouring Sn)", "isotope": "49Ti", "quadrupole_coupling_size_MHz": 27.4, "highest_NQR_line_MHz": 5.85}, "Sn": {"Vzz_1e21_V_per_m2": -5.07, "asymmetry": 0.45}}}, "ground_state": {"method": "r²SCAN", "program": "dft", "energy_above_hull_meV_per_atom": 34, "magnetic_order": "antiferromagnetic"}, "notes_on_the_results": {"notes": ["At Zr and Sn, a coarser mesh of k-points may change the gradient by up to a quarter, or by 0.04 × 10²¹ V/m² where it is small.", "The gradients are those of the magnetic state, whose order, uneven filling of the orbitals or slight distortion can give a site a gradient or an asymmetry that the structure's symmetry forbids. Where it makes a site's atoms differ, the largest is given. Vzz runs from +4.07 to +4.59 at Ti2 and from −5.07 to −4.85 at Sn. An NQR line leaves out the hyperfine field of that order, which would split it.", "The remaining notes are on the crystal's structure and ground state.", "In its magnetic order, a distortion shifts atoms by up to 0.02 Å, which is averaged out in the structure that is given."]}, "run_times": {"this_property": ["r²SCAN single point with electric field gradients, 2 runs (36 atoms, spin-polarised): 2.9 min (100 k-points) and 3.7 min (245 k-points) on 16 vCPUs (Intel Xeon)."]}}